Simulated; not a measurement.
{"formula": "AgHfTeO6", "space_group": "C2/c", "property": "relaxed structure and formation energy", "method": {"name": "r²SCAN", "program": "dft", "known_error": "On oxides and halides in our tests, it missed measured formation enthalpies by 0.07 eV per atom and volumes by 1% on average. Its competing phases and elements may have used any of our builds. Put on one zero, their energies agreed within 0.13 meV per atom in nine of ten, but about one magnetic run in fifty ended in another state."}, "notes": ["A learned potential took the relaxation's first steps, and DFT finished it. No distortion of lower symmetry was looked for, except any that an order of spins or orbitals brings, so the crystal may be unstable against one.", "The values with spin–orbit coupling rest on a further run, with no atom moved and the spins started along c. All the others leave it out.", "The hull is built from a list of measured and predicted phases of these elements, in the same method. Most of those were relaxed by a learned potential and then loosely by DFT, which in a few left the potential's cell as it was.", "In our tests the cohesive energies of 22 transition metals missed by 0.4 eV per atom on average, and a compound carries its elements' errors in proportion.", "A label such as O1 counts that element's sites, in the structure's order.", "The formation energy is relative to fcc Ag, hcp Hf, trigonal Te and O₂ molecules.", "Our list of phases has no other structure of this formula, so none was compared.", "Its gap is called direct or indirect in the zone of the magnetic cell, which is twice as large as the crystal's primitive cell and folds its bands.", "r²SCAN can choose the wrong magnetic order, or give one to a crystal that really has none."], "caution": "Some of these results are doubtful; see the notes after them.", "values": {"formation_energy_eV_per_atom": -1.671, "energy_above_hull_meV_per_atom": 80, "cohesive_energy_eV_per_atom": 4.84, "band_gap_eV": 0.63, "gap_is_direct": false, "least_direct_gap_eV": 0.71, "density_g_per_cm3": 7.09, "volume_Å3_per_atom": 13.27, "magnetic_order": "antiferromagnetic", "kind_of_order_is_decided_in_this_method": true, "net_moment_μB_per_formula_unit": 0.0, "formation_energy_with_spin_orbit_eV_per_atom": -1.662, "band_gap_with_spin_orbit_eV": 0.63, "dimensions_of_bonding": 3, "is_polar": false, "nearest_neighbours_Å": {"Te–O": 1.9, "Hf–O": 2.03, "Ag–O": 2.16}, "neighbours": {"Ag": "6 O (2 at 2.16, 2 at 2.25 and 2 at 2.84 Å) [AgO₆ octahedron, uneven bonds, angles 84 to 96°; 2 more O at 3.29 Å]", "Hf": "6 O (2 at 2.03, 2 at 2.11 and 2 at 2.13 Å) [HfO₆ octahedron, angles 74 to 102°]", "Te": "6 O (2 at 1.90, 2 at 1.94 and 2 at 1.95 Å) [TeO₆ octahedron, angles 81 to 95°]", "O1": "1 Te at 1.94 Å, 1 Hf at 2.11 Å and 1 Ag at 2.25 Å", "O2": "1 Te at 1.90 Å, 1 Hf at 2.03 Å (Te–O–Hf 104°) and 1 Ag at 2.84 Å", "O3": "1 Te at 1.95 Å, 1 Hf at 2.13 Å and 1 Ag at 2.16 Å"}, "shortest_distances_of_other_pairs_Å": {"Ag–Hf": 3.76}, "lowest_mixture_of_other_formulas": [{"formula": "AgTeO4", "space_group": "P2_1/c", "share_of_atoms": 0.667, "formation_energy_eV_per_atom": -0.724, "structure_is_by_analogy": true}, {"formula": "HfO2", "space_group": "P2_1/c", "share_of_atoms": 0.333, "formation_energy_eV_per_atom": -3.802, "structure_is_from": "the Materials Project"}], "energy_above_that_mixture_meV_per_atom": 80}, "structure": {"cell": {"a": 5.194, "b": 9.693, "c": 9.493, "beta": 91.56}, "sites": [["Ag", "4a", 0, 0, 0], ["Hf", "4e", 0, 0.3007, 0.25], ["Te", "4e", 0, 0.6265, 0.25], ["O", "8f", 0.1499, 0.4747, 0.3575], ["O", "8f", 0.1778, 0.239, 0.8601], ["O", "8f", 0.1976, 0.1435, 0.3668]], "relaxed_in": "r²SCAN", "before_relaxation": {"source": "a calculated one from the Alexandria database", "space_group": "P-31c", "cell": {"a": 5.429, "c": 9.554}, "sites": [["Ag", "2b", 0, 0, 0], ["Hf", "2c", "1/3", "2/3", 0.25], ["Te", "2d", "2/3", "1/3", 0.25], ["O", "12i", 0.0188, 0.3773, 0.6387]]}}, "notes_on_the_results": {"notes": ["The crystal's relaxation began in space group P-31c with 18 atoms in the primitive cell, and didn't keep that symmetry.", "Through its 6 O, Ag shares corners with 6 Hf and 6 Te. Through its 6 O, Hf shares edges with 3 Te, and corners with 6 Ag. Through its 6 O, Te shares edges with 3 Hf, and corners with 6 Ag.", "Against the structure on which the magnetic orders were first compared, the lowest one's relaxation strains the crystal by up to 4.1% and shifts atoms by up to 0.48 Å.", "Without a U, the gap in r²SCAN of a compound with moments on an open d shell can be several times too narrow."]}, "run_times": {"relaxation_and_ground_state": ["The learned potential PET-MAD, first guess at the structure, which DFT may not use (18 atoms): 13 s on 4 vCPUs (AMD EPYC).", "r²SCAN single point, 6 runs (18 atoms): from 12 s (144 k-points, light settings) to 34 s (144 k-points, spin-polarised, light settings) on 4 vCPUs (AMD EPYC), summing to 2.1 min.", "r²SCAN single point, 22 runs (spin-polarised): from 9 s (18 atoms, 96 k-points, light settings) to 5.5 min (72 atoms, 192 k-points) on 16 vCPUs (AMD EPYC), summing to 21 min.", "r²SCAN relaxation, 3 runs (spin-polarised): from 17 s (18 atoms, 196 k-points, 6 steps) to 5.8 min (36 atoms, 384 k-points, 12 steps) on 16 vCPUs (AMD EPYC), summing to 10 min.", "r²SCAN single point with band energies, 4 runs (36 atoms, spin-polarised): from 24 s (24 k-points, bands at 16 k-points) to 3.8 min (384 k-points, bands at 122 k-points) on 16 vCPUs (AMD EPYC), summing to 8.5 min.", "r²SCAN+SOC single point with band energies (36 atoms, 24 k-points, bands at 16 k-points): 93 s on 16 vCPUs (AMD EPYC).", "Together these used 11 vCPU-hours."]}}